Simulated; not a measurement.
{"material": "amorphous Ga₇₄Zn₂₆ oxide", "family": "amorphous oxide semiconductors", "design": {"base": "Ga", "second": "Zn", "second_percent": 26, "third": null, "third_percent": 0, "fourth": null, "fourth_percent": 0}, "nominal_atomic_percent": {"Ga": 31.22, "O": 57.81, "Zn": 10.97}, "method": "One cell of this glass, which learned potentials quenched from the melt and DFT then relaxed. One cell's values scatter about the glass's. Springs kept the hot anions from pairing. So fast a quench leaves more disorder than a real glass has, and the composition may really crystallise or unmix. VASP then calculated the cells in r²SCAN+rVV10 at one k-point, without spin. A cell counts as relaxed if no force is over 0.15 eV/Å. A learned potential proposes how the ions follow a strain or a field, and directions in which it slides are pinned. That can leave one cell's modulus a fifth too high. The moduli are Voigt's averages, an upper bound. Neighbours are counted within 1.32 times the cation's usual distance to its three nearest anions, and their means are over the cations. The mean bond length averages each kind of bond's median. The formation energy is from the elements' crystals and molecules, whose runs had their own cutoff and k-meshes, with no correction. The electrons' responses are plain r²SCAN's. The spectrum is of independent electrons on a finer mesh, with the empty bands raised by HSE06's shift. Tauc's line is fitted where α is 30,000 to 200,000 per cm, and no gap is given where it ends well below the cells' lowest transitions. The index is at 633 nm, from ε∞ in a finite field, with that spectrum's dispersion.", "check_against_measurements": {"summary": "Against measurements on dense films and bulk glasses of oxides and oxynitrides, this method's mean error, and its root-mean-square error in a change, were: density 1% low and 5% (45 cases); Young's modulus 18% low and 21% (29 cases); index 1% high and 3% (34 cases); dielectric constant κ 3% low and 37% (76 cases); Tauc gap 13% low and 23% (31 cases, and 1 with no value). Over amorphous materials of all sorts, they were 1% high and 2% for 50 bond lengths, and 1% high and 13% for 53 coordination numbers. No formation energy or thermal conductivity was compared.", "properties": {"density": {"bar": "met", "least_change_taken_as_resolved": "12%"}, "Young's modulus": {"bar": "missed, with an error in a change of 21% (23% among films), against a bar of 11% and 64% for predicting no change", "least_change_taken_as_resolved": "26%"}, "refractive index": {"bar": "missed, with an error in a change of 4.1% among films, against a bar of 3.5% and 19% for predicting no change", "least_change_taken_as_resolved": "7%"}, "dielectric constant κ": {"bar": "missed, with an error in a change of 37% (45% among films), against a bar of 15% and 90% for predicting no change", "least_change_taken_as_resolved": "57%"}, "mean bond length": {"bar": "missed, with an error in a change of 2.7% among films, against a bar of 2% and 22% for predicting no change", "least_change_taken_as_resolved": "4%"}, "mean coordination number": {"bar": "missed, with an error in a change of 13% (15% among films), against a bar of 10% and 69% for predicting no change", "least_change_taken_as_resolved": "17%"}}}, "atoms_in_the_cell": {"Ga": 32, "O": 59, "Zn": 11}, "density_g_per_cm3": 5.218, "youngs_modulus_gpa": 99.064, "mean_coordination": 4.558, "mean_bond_length_angstrom": 1.918, "formation_energy_ev_per_atom": -1.905, "static_dielectric_constant": 11.275, "refractive_index": 1.899, "bulk_modulus_gpa": 67.693, "shear_modulus_gpa": 39.433, "electronic_dielectric_constant": 3.491, "hse06_gap_between_levels_at_gamma_ev": 3.248, "failures": [], "structure_from_the_learned_potential": {"cubic_cell_side_angstrom": 10.804, "positions_angstrom": {"Ga": [[7.762, 2.9, 2.352], [6.093, 1.285, 4.144], [3.758, 7.898, 5.776], [4.914, 3.971, 4.729], [0.944, 9.256, 0.161], [6.504, 6.737, 5.343], [9.742, 1.63, 0.161], [2.095, 2.938, 0.752], [1.67, 0.905, 9.611], [0.157, 10.783, 4.613], [7.967, 0.983, 8.795], [10.785, 3.186, 5.881], [9.233, 5.882, 6.768], [8.406, 10.548, 2.56], [2.813, 0.14, 6.86], [2.647, 8.318, 8.823], [6.883, 9.873, 6.716], [7.702, 6.572, 9.655], [10.639, 2.672, 2.806], [5.543, 9.162, 9.565], [0.808, 8.115, 6.048], [1.966, 6.158, 1.003], [0.035, 7.0, 9.266], [2.024, 4.455, 9.217], [2.815, 1.608, 3.546], [5.522, 1.733, 7.257], [10.27, 0.29, 7.331], [4.707, 6.811, 2.854], [3.445, 10.519, 0.872], [2.763, 9.316, 3.308], [7.713, 7.315, 1.856], [4.906, 6.119, 8.36]], "O": [[1.436, 9.345, 4.518], [7.6, 5.552, 6.077], [0.822, 1.171, 3.334], [5.795, 10.288, 8.141], [6.371, 5.365, 9.187], [4.637, 2.352, 3.86], [0.277, 0.265, 10.782], [4.209, 8.311, 4.023], [0.241, 2.866, 1.003], [3.024, 6.216, 2.52], [3.759, 1.56, 7.667], [8.081, 0.461, 10.563], [10.274, 8.515, 10.165], [1.411, 2.749, 9.496], [3.151, 4.27, 5.147], [10.213, 6.877, 5.562], [0.258, 3.975, 4.23], [2.469, 9.858, 9.866], [5.061, 6.863, 6.603], [2.21, 9.163, 1.543], [9.129, 6.632, 8.426], [6.11, 0.569, 5.841], [9.39, 3.971, 6.866], [2.682, 4.631, 0.156], [5.142, 10.225, 0.218], [1.285, 0.354, 7.878], [5.691, 3.385, 6.318], [9.163, 4.036, 2.502], [10.349, 1.417, 5.799], [2.443, 3.129, 2.557], [3.247, 9.177, 7.019], [8.409, 10.532, 7.527], [8.372, 6.869, 3.526], [7.33, 2.716, 4.151], [7.177, 8.452, 5.603], [10.536, 9.597, 6.248], [6.519, 2.773, 1.017], [2.923, 1.355, 0.212], [6.687, 2.242, 8.596], [2.527, 1.146, 5.352], [8.429, 6.217, 0.49], [0.403, 5.743, 1.894], [1.181, 7.613, 7.891], [9.089, 1.454, 2.043], [6.656, 0.31, 2.719], [0.299, 5.168, 9.456], [4.374, 7.727, 9.202], [9.765, 1.537, 8.696], [3.337, 5.185, 8.155], [8.382, 9.034, 1.553], [7.163, 8.315, 9.636], [5.908, 7.277, 1.65], [1.72, 7.348, 10.406], [9.338, 10.073, 4.018], [2.199, 6.975, 5.492], [3.6, 0.094, 2.77], [8.923, 3.354, 10.348], [5.531, 5.66, 4.122], [1.267, 3.827, 7.044]], "Zn": [[2.83, 2.791, 6.454], [8.594, 9.351, 10.461], [2.267, 5.424, 6.511], [9.874, 4.768, 0.687], [2.076, 4.776, 3.526], [6.964, 3.606, 10.081], [8.981, 8.331, 4.725], [7.604, 3.614, 5.895], [6.292, 0.854, 0.801], [9.904, 5.657, 3.432], [10.207, 3.475, 8.779]]}}, "structure_relaxed_by_dft": {"cubic_cell_side_angstrom": 10.741, "positions_angstrom": {"Ga": [[7.693, 2.92, 2.407], [6.032, 1.244, 4.145], [3.822, 7.817, 5.711], [4.869, 3.964, 4.683], [0.934, 9.227, 0.145], [6.636, 6.671, 5.082], [9.717, 1.629, 0.161], [2.107, 2.948, 0.726], [1.751, 0.893, 9.485], [0.203, 0.05, 4.502], [7.918, 1.019, 8.768], [0.001, 3.093, 5.89], [9.182, 5.738, 6.702], [8.396, 10.496, 2.524], [2.745, 0.108, 6.735], [2.665, 8.276, 8.73], [6.736, 9.795, 6.723], [7.675, 6.538, 9.57], [10.583, 2.723, 2.787], [5.483, 9.093, 9.563], [0.818, 8.003, 5.974], [1.915, 6.147, 0.993], [0.033, 6.98, 9.162], [1.992, 4.436, 9.113], [2.837, 1.687, 3.509], [5.387, 1.6, 7.337], [10.161, 0.135, 7.302], [4.689, 6.789, 2.761], [3.414, 10.478, 0.897], [2.771, 9.289, 3.335], [7.664, 7.311, 1.847], [4.929, 6.047, 8.214]], "O": [[1.513, 9.429, 4.665], [7.523, 5.445, 6.047], [0.873, 1.209, 3.243], [5.71, 10.311, 8.181], [6.358, 5.311, 9.128], [4.659, 2.387, 3.73], [0.358, 0.312, 0.012], [4.248, 8.29, 3.962], [0.235, 2.933, 0.983], [2.989, 6.258, 2.482], [3.604, 1.484, 7.754], [8.025, 0.47, 10.538], [10.236, 8.595, 9.906], [1.39, 2.718, 9.417], [3.107, 4.269, 5.095], [10.194, 6.663, 5.436], [0.232, 3.917, 4.256], [2.52, 9.803, 9.817], [5.108, 6.742, 6.464], [2.144, 9.145, 1.592], [9.083, 6.585, 8.316], [5.898, 0.499, 5.824], [9.304, 3.829, 6.869], [2.656, 4.65, 0.117], [5.122, 10.127, 0.295], [1.236, 0.16, 7.813], [5.505, 3.28, 6.319], [9.062, 4.11, 2.526], [10.345, 1.302, 5.795], [2.425, 3.202, 2.529], [3.299, 9.104, 6.957], [8.275, 10.519, 7.452], [8.13, 6.907, 3.628], [7.327, 2.629, 4.221], [7.112, 8.414, 5.616], [10.273, 9.275, 6.289], [6.453, 2.768, 1.058], [2.983, 1.39, 0.194], [6.635, 2.275, 8.534], [2.569, 1.272, 5.332], [8.43, 6.238, 0.479], [0.389, 5.753, 1.985], [1.26, 7.443, 7.78], [9.053, 1.496, 2.06], [6.637, 0.248, 2.74], [0.268, 5.147, 9.445], [4.37, 7.637, 9.117], [9.735, 1.469, 8.665], [3.35, 5.105, 8.055], [8.426, 8.976, 1.51], [7.128, 8.285, 9.495], [5.872, 7.267, 1.526], [1.666, 7.356, 10.347], [9.404, 9.98, 3.92], [2.225, 6.945, 5.332], [3.604, 0.128, 2.782], [8.844, 3.328, 10.29], [5.523, 5.589, 3.978], [1.253, 3.847, 7.036]], "Zn": [[2.909, 2.86, 6.511], [8.542, 9.313, 10.346], [2.236, 5.44, 6.445], [9.815, 4.766, 0.702], [2.013, 4.846, 3.512], [6.884, 3.594, 10.058], [8.954, 8.401, 4.92], [7.449, 3.503, 6.009], [6.243, 0.847, 0.85], [9.804, 5.679, 3.547], [10.134, 3.432, 8.751]]}}, "run_times": ["melt and quench on the learned potential PET-MAD-S 1.6 (with VASP's single points, to correct its pressure), 6 runs (97 to 102 atoms): 2,151 to 3,195 s each on 16 vCPUs (AMD EPYC, Intel Xeon).", "r²SCAN+rVV10 relaxation in VASP, 6 runs (97 to 102 atoms): 678 to 2,636 s each on 16 vCPUs (AMD EPYC, Intel Xeon).", "r²SCAN response to a field in VASP, 4 runs (97 to 102 atoms): 1,356 to 3,371 s each on 16 vCPUs (AMD EPYC, Intel Xeon).", "r²SCAN+rVV10 force constants in VASP, 4 runs (97 to 102 atoms): 1,301 to 1,741 s each on 16 vCPUs (AMD EPYC, Intel Xeon).", "r²SCAN+rVV10 elastic constants in VASP, 6 runs (97 to 102 atoms): 2,141 to 3,279 s each on 16 vCPUs (AMD EPYC, Intel Xeon).", "HSE06 levels in VASP, 4 runs (97 to 102 atoms): 221 to 534 s each on 16 vCPUs (AMD EPYC, Intel Xeon).", "r²SCAN optical spectrum in VASP, 4 runs (97 to 102 atoms): 1,956 to 2,727 s each on 16 vCPUs (AMD EPYC)."]}